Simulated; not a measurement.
{"formula": "In2SnTeO8", "space_group": "Cmmm", "property": "band gap", "method": {"name": "HSE06, without phonons or spin–orbit coupling, but for the values that name the coupling", "program": "dft", "known_error": "In our tests on 31 oxides and halides of Zn, Cd, Ga, In, Ge, Sn or Sb, HSE06's gap was nearly always narrower than the measured one, by 0.55 eV on average."}, "notes": ["The change that spin–orbit coupling makes to the gap is from HSE06 made self-consistent with it."], "structure": {"cell": {"a": 6.654, "b": 6.955, "c": 6.425}, "sites": [["In", "4k", 0, 0, 0.2501], ["Sn", "2b", 0.5, 0, 0], ["Te", "2c", 0.5, 0, 0.5], ["O", "4g", 0.2028, 0, 0], ["O", "4h", 0.2121, 0, 0.5], ["O", "8n", 0, 0.3172, 0.2696]], "relaxed_in": "r²SCAN", "starting_structure": "a calculated one from the Alexandria database"}, "values": {"band_gap_eV": 2.45, "gap_type": "direct", "valence_top_at": "Γ", "conduction_bottom_at": "Γ", "least_direct_gap_eV": 2.45, "band_gap_with_spin_orbit_eV": 2.45, "least_direct_gap_with_spin_orbit_eV": 2.45}, "ground_state": {"method": "r²SCAN", "program": "dft", "energy_above_hull_meV_per_atom": 49, "band_gap_eV": 1.36, "band_gap_with_spin_orbit_eV": 1.37, "magnetic_order": "none"}, "run_times": {"this_property": ["HSE06 single point with band energies (12 atoms, 108 k-points, bands at 3 k-points): 29 s on 16 vCPUs (AMD EPYC).", "HSE06 single point (12 atoms, 32 k-points): 11 s on 16 vCPUs (AMD EPYC).", "HSE06+SOC single point (12 atoms, 32 k-points): 54 s on 16 vCPUs (AMD EPYC).", "Together these used 25 vCPU-minutes."]}}